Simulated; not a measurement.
{"formula": "Ba2Ta2O7", "space_group": "Imma", "property": "band gap", "method": {"name": "HSE06, without phonons or spin–orbit coupling, but for the values that name the coupling", "program": "dft"}, "notes": ["The change that spin–orbit coupling makes to the gap is from HSE06 made self-consistent with it.", "Coordinates of k are in the reciprocal axes of the conventional cell."], "values": {"band_gap_eV": 4.51, "gap_type": "indirect", "valence_top_at": "zone-boundary point k = (0.5, 0, 0.5)", "conduction_bottom_at": "Γ", "least_direct_gap_eV": 4.74, "least_direct_gap_at": "Γ", "band_gap_with_spin_orbit_eV": 4.4, "least_direct_gap_with_spin_orbit_eV": 4.6}, "structure": {"cell": {"a": 7.647, "b": 10.698, "c": 7.971}, "sites": [["Ba", "4a", 0, 0, 0], ["Ba", "4c", 0.25, 0.25, 0.25], ["Ta", "4b", 0, 0, 0.5], ["Ta", "4d", 0.25, 0.25, 0.75], ["O", "4e", 0, 0.25, 0.8358], ["O", "8h", 0, 0.0906, 0.2901], ["O", "16j", 0.1895, 0.1187, 0.5821]], "relaxed_in": "r²SCAN", "starting_structure": "a calculated one from the Materials Project"}, "ground_state": {"method": "r²SCAN", "program": "dft", "energy_above_hull_meV_per_atom": 52, "band_gap_eV": 3.48, "band_gap_with_spin_orbit_eV": 3.35, "magnetic_order": "none"}, "notes_on_the_results": {"notes": ["The remaining notes are on the crystal's structure and ground state.", "Another structure of this formula, one from the Materials Project in space group Cmcm, lies 38 meV per atom below the crystal."], "on_the_method": {"known_error": "In our tests on 35 oxides of early transition metals to which it gave over 4 eV, HSE06's gap was always wider than the measured one, mostly an edge of absorption, by 1.0 eV on average."}}, "run_times": {"this_property": ["HSE06 single point with band energies (22 atoms, 16 k-points, bands at 5 k-points): 28 s on 16 vCPUs (AMD EPYC).", "HSE06 single point (22 atoms, 16 k-points): 13 s on 16 vCPUs (AMD EPYC).", "HSE06+SOC single point (22 atoms, 16 k-points): 63 s on 16 vCPUs (AMD EPYC).", "Together these used 28 vCPU-minutes."]}}